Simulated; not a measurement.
{"material": "amorphous SiO₂/largely crystalline HfO₂ with an oxide layer of 75% Lu and 25% La", "family": "dipole layers between amorphous silica and largely crystalline hafnia", "design": {"dopant": "La", "codopant": "Lu", "share": 75}, "added_cations_1e14_per_cm2": {"La": 1.81, "Lu": 5.44}, "method": "Learned potentials made this structure. NEP89 quenched the two films, and PET-MAD relaxed them, and then, with every mass set to 25 u, melted the middle of the stack at 5000 K, held it at 3200 K for 4.5 ps, cooled it to 1400 K in 9 ps and then to 100 K, and relaxed it. r²SCAN at 500 eV (PAW, Γ point, dipole correction) then relaxed it for up to 12 steps, towards 0.12 eV/Å. Atoms tagged 0 stayed where the potentials put them, and those tagged 2 moved as one body. The undoped stacks' and crystalline oxides' values were calculated beforehand in the DFT code, with the same PAW files. A threshold shift is the vacuum step of a blank, which is the same stack with a layer of HfO₂, less this stack's.", "check_against_measurements": "This method missed its check: for six elements, differences between mean shifts were 0.32 V off, where 0.25 was allowed and predicting no change gives 0.44. That supports a large change's direction, and not its size. The other quantities are unchecked. No measured shift was compared for Lu.", "limits": "There is no silicon channel, gate metal or fixed charge, and the layer was put at the interface by hand. The potentials have no explicit long-range electrostatics. PET-MAD's energies favour large dipoles more than r²SCAN's do, so it probably exaggerates differences between layers. The slab's free faces can set its gap. The melt's height is fixed by an assumed volume for each oxide, which the added thickness mostly repeats.", "note": "This is one small glass. Its step scatters from glass to glass by 0.6 to 1.2 V, depending on the layer, so only the mean of many is a prediction. A state's shares are as the DFT code divides it among the atoms, and another division would give other shares.", "zero_of_the_shifts": "The blank only adds HfO₂ to HfO₂, which should shift nothing, yet its vacuum step lies 0.26 ± 0.05 V from that of the stack with no layer, for an unknown cause. So the zero of these shifts is unsure by about that much, and those from the blank were mostly more negative than the measured ones.", "threshold_shift_of_all_cells_V": {"mean": -0.294, "standard_error": 0.073, "cells": 128, "mean_from_the_stack_with_no_layer": -0.029}, "r2SCAN": {"vacuum_step_hafnia_less_silica_eV": -1.97, "slab_gap_eV": 3.533, "highest_filled_state_shares": {"O": 0.9, "Si": 0.02, "Hf": 0.0, "Lu": 0.07, "La": 0.01}, "lowest_empty_state_shares": {"O": 0.4, "Si": 0.0, "Hf": 0.6, "Lu": 0.0, "La": 0.0}, "threshold_shift_V": 0.704, "largest_force_left_eV_per_angstrom": 0.049, "dopants": {"La": {"effective_coordination_number": 6.04, "oxygen_bond_angstrom": 2.467, "share_of_its_oxygens_on_Si": 0.38, "share_of_its_oxygens_on_Hf": 0.54}, "Lu": {"effective_coordination_number": 4.81, "oxygen_bond_angstrom": 2.173, "share_of_its_oxygens_on_Si": 0.52, "share_of_its_oxygens_on_Hf": 0.43}}, "Si_O_Si_bridges": 41, "oxygens_on_one_Si": 14, "O_O_bonds": 0}, "structure_from_the_learned_potentials": {"cell_angstrom": [10.5, 10.5, 29.0], "elements": "O O Si O O O O O O Si Si O Si Si Si O O O Si O O O Si O O O Si Si O O Si O O O Si O Si O O Si O O O O O Si O Si O Si Si O O Si Si Si O O O O O Si O O O O Si Si O O O O Hf O O Hf Hf O O Hf O O O Hf O O O O O O O O O Hf O O O Hf Hf O O Hf O Hf O O Hf O Hf O Hf O O O Hf O Hf Hf O O O O O Hf Hf O Hf Hf Hf Hf O O O O O O Hf O O O O Hf O O O O O Lu O O O La Lu Lu O La O Lu Lu O O Lu O O", "tags": "01111011100000101111101111100001011011100010001001100011011011101101010121122121111122211211222211222111122221212111122222112112111111221122222211111111111111111111", "positions_angstrom": [[4.499, 5.243, 7.954], [1.977, 2.636, 9.637], [4.923, 4.121, 12.089], [6.155, 5.132, 12.36], [6.175, 7.732, 12.076], [5.368, 9.921, 7.783], [8.151, 2.723, 14.423], [8.175, 1.78, 11.166], [4.251, 4.57, 10.632], [0.792, 3.009, 8.604], [7.914, 2.068, 6.33], [8.447, 5.785, 8.463], [2.76, 0.124, 5.589], [0.438, 2.083, 5.819], [7.594, 5.365, 9.77], [2.792, 8.955, 5.176], [0.626, 6.975, 12.852], [0.755, 9.411, 13.913], [0.343, 8.535, 12.535], [8.197, 6.11, 11.078], [4.059, 9.214, 11.861], [0.823, 3.657, 5.434], [7.131, 6.392, 12.265], [6.074, 1.238, 9.751], [1.431, 9.06, 11.389], [9.609, 3.893, 11.916], [10.463, 9.966, 15.252], [3.788, 9.513, 7.977], [1.086, 4.467, 7.885], [6.609, 2.054, 5.324], [2.963, 7.455, 6.007], [4.065, 7.074, 10.244], [4.731, 3.863, 5.699], [5.651, 2.705, 11.809], [4.666, 5.711, 9.526], [4.02, 1.155, 5.171], [1.785, 2.141, 11.179], [3.731, 6.903, 12.879], [4.699, 9.74, 15.213], [8.201, 5.135, 7.006], [9.337, 1.757, 5.576], [6.716, 5.608, 6.437], [9.003, 0.266, 14.899], [8.079, 3.522, 7.034], [2.84, 0.066, 7.208], [6.01, 0.874, 8.199], [7.188, 3.788, 9.916], [5.057, 2.26, 5.857], [9.622, 5.495, 6.236], [9.579, 2.6, 11.008], [6.76, 2.381, 10.68], [3.342, 8.028, 7.484], [1.396, 0.926, 5.129], [5.08, 5.308, 6.424], [2.807, 9.835, 11.029], [8.105, 1.608, 15.547], [7.493, 1.018, 7.52], [0.271, 1.547, 11.378], [4.014, 4.249, 13.412], [1.676, 6.366, 6.024], [6.207, 6.139, 9.567], [5.388, 0.647, 14.661], [9.899, 3.024, 9.439], [4.261, 6.503, 5.626], [3.277, 9.711, 9.496], [9.31, 8.908, 12.272], [0.707, 5.04, 6.373], [4.513, 7.677, 11.715], [0.707, 1.94, 7.401], [2.002, 3.284, 12.259], [5.08, 1.998, 7.47], [6.22, 0.331, 13.324], [9.21, 4.66, 22.332], [6.052, 1.852, 19.047], [5.739, 10.129, 20.25], [3.958, 2.073, 23.438], [7.458, 2.074, 23.439], [3.939, 5.125, 18.117], [5.707, 6.022, 23.812], [7.352, 6.633, 15.715], [2.206, 10.466, 20.164], [5.674, 7.338, 19.333], [2.474, 6.123, 15.113], [2.193, 8.937, 18.353], [0.454, 8.797, 22.056], [9.211, 3.218, 23.861], [3.958, 8.796, 22.053], [7.719, 7.246, 17.673], [7.511, 4.551, 18.435], [3.962, 6.074, 21.854], [9.173, 7.383, 19.758], [7.912, 6.41, 13.668], [7.452, 8.795, 22.054], [9.203, 9.909, 22.339], [7.456, 6.076, 21.854], [9.204, 0.774, 23.812], [2.136, 4.948, 20.124], [0.444, 6.211, 19.701], [5.706, 9.912, 22.342], [7.462, 3.546, 22.046], [2.207, 3.215, 23.855], [0.298, 0.836, 19.774], [7.254, 8.51, 15.313], [5.582, 3.702, 18.402], [9.375, 4.863, 20.136], [0.458, 6.076, 21.852], [5.711, 4.662, 22.331], [5.707, 0.777, 23.818], [0.455, 7.319, 23.442], [9.234, 10.039, 20.243], [3.956, 7.32, 23.442], [3.229, 8.056, 16.974], [9.202, 8.464, 23.866], [5.662, 4.906, 20.201], [9.309, 3.499, 18.365], [2.423, 7.566, 19.808], [7.436, 6.24, 19.587], [0.456, 2.073, 23.436], [2.206, 6.02, 23.808], [3.96, 3.544, 22.044], [2.206, 0.774, 23.809], [0.454, 0.825, 21.853], [0.598, 7.414, 18.031], [7.497, 0.63, 19.727], [7.453, 7.32, 23.443], [0.417, 4.893, 17.973], [2.236, 3.77, 18.29], [2.206, 9.907, 22.337], [9.31, 8.657, 18.124], [4.03, 6.308, 19.758], [5.795, 3.801, 16.521], [0.758, 2.457, 18.712], [3.701, 2.673, 19.091], [5.323, 6.569, 15.606], [3.964, 0.825, 21.855], [2.206, 8.463, 23.865], [4.159, 0.849, 19.742], [2.566, 3.503, 16.392], [7.454, 0.826, 21.856], [0.458, 3.545, 22.042], [5.703, 8.467, 23.871], [2.21, 4.659, 22.331], [9.207, 6.022, 23.81], [5.709, 3.22, 23.857], [10.016, 8.635, 16.11], [8.979, 2.055, 19.72], [4.252, 1.775, 14.68], [4.203, 4.661, 15.536], [9.031, 5.521, 15.845], [8.749, 2.224, 16.925], [0.971, 0.551, 15.837], [2.034, 2.118, 14.547], [1.979, 5.371, 13.07], [9.15, 4.424, 13.872], [0.412, 9.993, 18.304], [5.706, 9.07, 17.277], [7.757, 9.979, 18.107], [0.542, 6.128, 16.076], [3.713, 7.849, 14.886], [6.607, 0.951, 15.816], [0.65, 4.394, 14.502], [7.689, 9.428, 13.47], [2.753, 0.883, 11.509], [3.829, 10.238, 18.185]]}, "structure_after_r2SCAN": {"cell_angstrom": [10.5, 10.5, 29.0], "elements": "O O Si O O O O O O Si Si O Si Si Si O O O Si O O O Si O O O Si Si O O Si O O O Si O Si O O Si O O O O O Si O Si O Si Si O O Si Si Si O O O O O Si O O O O Si Si O O O O Hf O O Hf Hf O O Hf O O O Hf O O O O O O O O O Hf O O O Hf Hf O O Hf O Hf O O Hf O Hf O Hf O O O Hf O Hf Hf O O O O O Hf Hf O Hf Hf Hf Hf O O O O O O Hf O O O O Hf O O O O O Lu O O O La Lu Lu O La O Lu Lu O O Lu O O", "tags": "01111011100000101111101111100001011011100010001001100011011011101101010121122121111122211211222211222111122221212111122222112112111111221122222211111111111111111111", "positions_angstrom": [[4.499, 5.243, 7.954], [2.007, 2.618, 9.611], [5.086, 4.092, 12.064], [6.308, 5.101, 12.358], [6.405, 7.694, 12.102], [5.368, 9.921, 7.783], [8.609, 2.694, 14.519], [8.267, 1.712, 11.148], [4.332, 4.586, 10.667], [0.792, 3.009, 8.604], [7.914, 2.068, 6.33], [8.447, 5.785, 8.463], [2.76, 0.124, 5.589], [0.438, 2.083, 5.819], [7.666, 5.314, 9.78], [2.792, 8.955, 5.176], [0.888, 6.914, 13.052], [1.082, 9.415, 13.912], [0.636, 8.457, 12.623], [8.329, 6.062, 11.052], [4.33, 9.256, 11.804], [0.823, 3.657, 5.434], [7.331, 6.325, 12.291], [6.118, 1.204, 9.754], [1.702, 8.92, 11.449], [9.678, 3.852, 11.925], [10.885, 9.974, 15.281], [3.788, 9.513, 7.977], [1.086, 4.467, 7.885], [6.609, 2.054, 5.324], [2.963, 7.455, 6.007], [4.209, 7.105, 10.25], [4.731, 3.863, 5.699], [5.754, 2.658, 11.8], [4.731, 5.711, 9.524], [4.02, 1.155, 5.171], [1.882, 2.12, 11.158], [3.998, 6.932, 12.881], [5.158, 9.752, 15.247], [8.201, 5.135, 7.006], [9.337, 1.757, 5.576], [6.716, 5.608, 6.437], [9.4, 0.227, 14.979], [8.079, 3.522, 7.034], [2.84, 0.066, 7.208], [6.01, 0.874, 8.199], [7.263, 3.736, 9.916], [5.057, 2.26, 5.857], [9.622, 5.495, 6.236], [9.655, 2.562, 11.018], [6.856, 2.322, 10.668], [3.342, 8.028, 7.484], [1.396, 0.926, 5.129], [5.08, 5.308, 6.424], [2.989, 9.811, 11.055], [8.56, 1.578, 15.641], [7.493, 1.018, 7.52], [0.37, 1.535, 11.385], [4.222, 4.173, 13.422], [1.676, 6.366, 6.024], [6.276, 6.077, 9.584], [5.819, 0.69, 14.748], [9.92, 3.008, 9.452], [4.261, 6.503, 5.626], [3.321, 9.724, 9.496], [9.61, 8.804, 12.31], [0.707, 5.04, 6.373], [4.751, 7.701, 11.695], [0.707, 1.94, 7.401], [2.17, 3.271, 12.218], [5.08, 1.998, 7.47], [6.617, 0.419, 13.384], [9.851, 4.614, 22.341], [6.665, 1.811, 19.054], [6.377, 10.096, 20.26], [4.6, 2.027, 23.447], [8.1, 2.028, 23.449], [4.536, 5.073, 18.125], [6.348, 5.976, 23.822], [7.823, 6.587, 15.733], [2.834, 10.409, 20.195], [6.267, 7.301, 19.384], [2.964, 6.077, 15.156], [2.803, 8.887, 18.4], [1.096, 8.75, 22.065], [9.852, 3.172, 23.871], [4.599, 8.75, 22.062], [8.274, 7.232, 17.705], [8.131, 4.507, 18.48], [4.603, 6.028, 21.863], [9.78, 7.31, 19.784], [8.157, 6.278, 13.67], [8.094, 8.749, 22.064], [9.844, 9.862, 22.348], [8.097, 6.03, 21.863], [9.845, 0.728, 23.821], [2.759, 4.897, 20.144], [1.055, 6.158, 19.714], [6.347, 9.866, 22.351], [8.104, 3.5, 22.055], [2.848, 3.169, 23.865], [0.928, 0.784, 19.783], [7.73, 8.465, 15.329], [6.19, 3.665, 18.402], [10.021, 4.787, 20.171], [1.1, 6.03, 21.862], [6.352, 4.616, 22.34], [6.348, 0.731, 23.828], [1.096, 7.273, 23.451], [9.858, 9.978, 20.246], [4.598, 7.274, 23.451], [3.841, 8.004, 17.038], [9.843, 8.418, 23.876], [6.273, 4.858, 20.208], [9.92, 3.444, 18.416], [3.034, 7.515, 19.851], [8.026, 6.211, 19.588], [1.098, 2.027, 23.445], [2.847, 5.974, 23.818], [4.602, 3.498, 22.053], [2.848, 0.727, 23.818], [1.095, 0.779, 21.862], [1.197, 7.379, 18.06], [8.121, 0.604, 19.728], [8.094, 7.274, 23.452], [0.998, 4.851, 17.987], [2.837, 3.73, 18.298], [2.847, 9.861, 22.346], [9.9, 8.625, 18.175], [4.635, 6.252, 19.765], [6.398, 3.84, 16.531], [1.373, 2.417, 18.752], [4.314, 2.624, 19.07], [5.81, 6.495, 15.568], [4.605, 0.779, 21.864], [2.847, 8.417, 23.874], [4.793, 0.822, 19.751], [3.073, 3.474, 16.401], [8.095, 0.78, 21.865], [1.1, 3.499, 22.051], [6.345, 8.421, 23.88], [2.851, 4.613, 22.34], [9.848, 5.976, 23.82], [6.35, 3.174, 23.866], [10.528, 8.641, 16.175], [9.613, 2.0, 19.767], [4.728, 1.859, 14.81], [4.718, 4.549, 15.52], [9.523, 5.545, 15.832], [9.248, 2.17, 17.01], [1.394, 0.587, 15.804], [2.461, 2.141, 14.5], [2.33, 5.362, 13.084], [9.563, 4.404, 13.912], [1.034, 9.956, 18.315], [6.303, 9.097, 17.285], [8.379, 9.969, 18.11], [1.047, 6.093, 16.091], [4.227, 7.783, 14.933], [7.051, 0.928, 15.917], [1.087, 4.33, 14.534], [8.046, 9.457, 13.498], [2.847, 0.858, 11.529], [4.419, 10.214, 18.216]]}, "run_times": ["melt and quench of 2 cells with the learned potential PET-MAD, 64 runs (164 atoms): 2,063 to 4,478 s each on 4 vCPUs (AMD EPYC, Intel Xeon).", "r²SCAN relaxation, 128 runs (164 atoms): 134 to 1,118 s each on 16 vCPUs (AMD EPYC, Intel Xeon).", "HSE06 single point, 4 runs (164 atoms): 460 to 933 s each on 16 vCPUs (AMD EPYC, Intel Xeon)."]}